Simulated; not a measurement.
{"material": "amorphous As₄₂Ge₂₃Te₃₅", "nominal_atomic_percent": {"As": 42.0, "Ge": 23.0, "Te": 35.0}, "how_its_cells_were_made": "A learned potential (a NEP) cooled 6 melts of about 100 atoms (starting temperature 1200 K) at 0.7 K/ps, under 0.3 GPa, and another, PET-MAD, annealed them. VASP, in r²SCAN+rVV10 without spin, then relaxed each glass's atoms and volume at 0 K. The melts were cooled under a load, which was chosen to bring six trial glasses near their measured densities. So fast a quench leaves more disorder than a real glass has, and the composition may really crystallise or unmix.", "cell": "Number 4 of 6. One cell's values scatter about the glass's.", "atoms_in_the_cell": {"As": 42, "Ge": 23, "Te": 35}, "structure": {"method": "A learned potential's quench, last relaxed in r²SCAN+rVV10 by our DFT code.", "cubic_cell_side_angstrom": 14.41, "positions_angstrom": {"As": [[6.65, 8.12, 5.85], [14.15, 5.76, 7.12], [10.84, 1.73, 0.13], [3.16, 12.49, 11.83], [14.18, 13.06, 10.14], [8.73, 0.42, 14.08], [4.86, 13.95, 12.87], [3.35, 2.95, 13.47], [8.86, 12.57, 0.74], [1.32, 14.19, 11.7], [6.11, 11.23, 3.86], [4.81, 9.21, 4.63], [3.3, 5.14, 12.33], [13.71, 2.7, 12.0], [6.91, 13.57, 11.43], [14.29, 3.58, 4.27], [8.56, 10.68, 4.0], [7.23, 9.56, 9.37], [9.46, 10.58, 11.2], [12.59, 4.12, 6.01], [8.87, 0.51, 8.55], [9.24, 12.48, 8.74], [0.73, 4.78, 1.06], [13.53, 11.18, 11.61], [7.85, 1.79, 5.23], [10.06, 7.37, 5.03], [5.52, 12.62, 9.58], [7.43, 11.3, 12.5], [6.83, 5.91, 9.13], [10.79, 2.54, 2.52], [1.88, 8.47, 6.94], [1.62, 12.09, 8.81], [5.61, 10.52, 10.96], [9.39, 12.91, 3.15], [7.08, 11.57, 7.94], [0.21, 12.1, 6.79], [11.98, 5.56, 10.34], [12.35, 4.64, 12.68], [13.35, 8.44, 1.17], [6.98, 0.34, 7.01], [3.64, 10.21, 6.62], [2.02, 10.4, 3.23]], "Ge": [[5.84, 4.41, 7.43], [3.25, 11.9, 1.63], [5.68, 5.93, 5.35], [0.88, 2.9, 13.85], [4.13, 1.57, 11.55], [12.82, 0.61, 13.07], [11.23, 12.12, 11.91], [14.24, 0.1, 6.31], [2.18, 11.74, 5.35], [5.9, 7.95, 8.15], [10.47, 0.6, 6.52], [13.12, 1.83, 2.98], [1.09, 9.68, 9.01], [11.94, 5.92, 4.4], [7.53, 0.1, 3.46], [1.82, 6.4, 14.0], [9.05, 5.85, 8.07], [4.7, 5.83, 1.35], [3.49, 7.52, 8.54], [5.1, 14.3, 3.95], [1.93, 4.72, 6.44], [11.15, 9.52, 0.45], [5.29, 1.94, 7.99]], "Te": [[5.71, 11.06, 1.27], [9.94, 3.6, 13.0], [13.93, 7.63, 4.25], [8.87, 4.96, 5.61], [14.08, 10.86, 2.14], [14.29, 7.94, 13.1], [5.67, 5.59, 13.35], [3.28, 7.99, 1.03], [10.21, 3.88, 9.39], [3.26, 0.03, 2.15], [5.38, 2.49, 4.39], [10.32, 8.52, 12.6], [12.96, 13.89, 4.09], [2.37, 1.12, 9.67], [11.18, 5.07, 2.01], [3.08, 6.43, 4.83], [11.45, 12.23, 0.19], [12.3, 9.63, 5.33], [2.97, 3.98, 2.2], [6.75, 5.79, 2.92], [8.94, 9.15, 1.81], [10.57, 12.29, 6.48], [3.42, 4.83, 8.62], [12.66, 1.23, 7.98], [14.27, 4.59, 9.5], [6.34, 2.35, 10.45], [3.85, 13.63, 6.12], [10.84, 0.16, 11.23], [12.99, 9.53, 9.66], [7.15, 1.63, 1.37], [0.26, 0.91, 1.06], [10.71, 7.9, 7.49], [2.59, 8.48, 10.79], [1.67, 2.05, 5.51], [1.82, 11.48, 13.89]]}}, "density": {"method": "The volume that VASP's r²SCAN+rVV10 gave after the learned potential's quench.", "known_error": "It was about 4% under the measured density in 32 chalcogenide glasses and films.", "g_per_cm3": 5.15}, "thermal_conductivity": {"method": "Calculated by the harmonic theory of Allen and Feldman, in r²SCAN+rVV10 without spin, by our plane-wave PAW DFT code. That relaxed the cell's atoms again at its volume, to 0.003 eV/Å, and found its force constants by perturbation theory, at 300 eV and Γ. They were interpolated to 4×4×4 wavevectors. The long-ranged forces of the Born charges are left out in this cell, where the filled and empty levels at that k-point, which may be a defect's, lie within 0.5 eV, and the levels there are smeared by 0.05 eV. A mode's diffusivity sums its couplings to the others by the heat flux, and we gave that sum's delta function a Gaussian's standard deviation of 0.37 meV, which is four spacings of the lower half of the modes. The modes have Bose–Einstein statistics, and the structure is frozen at every temperature. Anharmonicity, the long free paths of sound waves, any electrons' heat and a film's interfaces are left out.", "known_error": "It usually reads low, and it failed its check on changes. For about 35 chalcogenide glasses and films at room temperature, it gave a median of about 0.75 of the measured value, and 0.6 to 1.15 for eight in ten. Most bulk selenides read about 0.7, as did Ge₂Sb₂Te₅, the best-measured film, while one laboratory's films and two Te-rich glasses mostly read high. It followed the changes among bulk Ge–Ga–Se glasses, but among like tellurides it did worse than assuming none. Other temperatures are unchecked, and many such glasses soften or crystallise below 600 K.", "at_300_k_w_per_m_k": 0.145, "along_x_y_and_z_at_300_k_w_per_m_k": [0.152, 0.135, 0.149], "by_temperature_w_per_m_k": {"100 K": 0.133, "150 K": 0.14, "200 K": 0.143, "250 K": 0.145, "300 K": 0.145, "400 K": 0.146, "500 K": 0.147, "600 K": 0.147}}, "run_times": ["r²SCAN+rVV10 relaxation, perturbation theory and Allen–Feldman sums in our DFT code (100 atoms): 1,164 s on 16 vCPUs (AMD EPYC)."]}